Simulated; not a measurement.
{"formula": "LaPtCu4", "space_group": "P-6m2", "property": "relaxed structure and formation energy", "method": {"name": "r²SCAN", "program": "dft", "known_error": "On alloys and other crystals with few anions or none in our tests, it missed measured formation enthalpies by 0.05 eV per atom and volumes by 1.5% on average. Its competing phases and elements may have used any of our builds. Put on one zero, their energies agreed within 0.13 meV per atom in nine of ten, but about one magnetic run in fifty ended in another state."}, "notes": ["A learned potential took the relaxation's first steps, and DFT finished it. No distortion of lower symmetry was looked for, except any that an order of spins or orbitals brings, so the crystal may be unstable against one.", "The values with spin–orbit coupling rest on a further run, with no atom moved. All the others leave it out.", "The hull is built from a list of measured and predicted phases of these elements, in the same method. Most of those were relaxed by a learned potential and then loosely by DFT, which in a few left the potential's cell as it was.", "In our tests the cohesive energies of 22 transition metals missed by 0.4 eV per atom on average, and a compound carries its elements' errors in proportion.", "The states at the Fermi level are averaged over about 0.1 eV.", "A label such as Cu1 counts that element's sites, in the structure's order.", "The formation energy is relative to double hcp La, fcc Pt and fcc Cu.", "Our list of phases has no other structure of this formula, so none was compared."], "structure": {"cell": {"a": 5.184, "c": 4.178}, "sites": [["La", "1a", 0, 0, 0], ["Pt", "1c", "1/3", "2/3", 0], ["Cu", "1e", "2/3", "1/3", 0], ["Cu", "3k", 0.5039, 0.4961, 0.5]], "relaxed_in": "r²SCAN", "before_relaxation": {"source": "a guess, made by putting other elements into a structure that a learned potential had relaxed, and scaling its cell", "space_group": "P-6m2", "cell": {"a": 5.245, "c": 4.221}, "sites": [["La", "1a", 0, 0, 0], ["Pt", "1c", "1/3", "2/3", 0], ["Cu", "1e", "2/3", "1/3", 0], ["Cu", "3k", 0.5038, 0.4962, 0.5]]}}, "values": {"formation_energy_eV_per_atom": -0.379, "energy_above_hull_meV_per_atom": 46, "cohesive_energy_eV_per_atom": 4.58, "band_gap_eV": 0.0, "states_at_fermi_level_per_eV_per_atom": 0.43, "unenhanced_sommerfeld_coefficient_mJ_per_K2_per_mol_of_atoms": 1.01, "density_g_per_cm3": 10.04, "volume_Å3_per_atom": 16.21, "magnetic_order": "none", "formation_energy_with_spin_orbit_eV_per_atom": -0.372, "band_gap_with_spin_orbit_eV": 0.0, "states_at_fermi_level_with_spin_orbit_per_eV_per_atom": 0.43, "dimensions_of_bonding": 3, "is_polar": false, "nearest_neighbours_Å": {"Cu–Cu": 2.53, "Pt–Cu": 2.59, "La–Pt": 2.99}, "neighbours": {"La": "3 Pt at 2.99 Å and 15 Cu (3 at 2.99 and 12 at 3.33 Å)", "Pt": "9 Cu (6 at 2.59 and 3 at 2.99 Å) and 3 La at 2.99 Å", "Cu1": "6 Cu at 2.55 Å, 3 La at 2.99 Å and 3 Pt at 2.99 Å", "Cu2": "6 Cu (2 at 2.53, 2 at 2.55 and 2 at 2.65 Å), 2 Pt at 2.59 Å and 4 La at 3.33 Å [icosahedron]"}, "lowest_mixture_of_other_formulas": [{"formula": "Cu", "share_of_atoms": 0.667}, {"formula": "LaPt", "space_group": "Cmcm", "share_of_atoms": 0.333, "formation_energy_eV_per_atom": -1.273, "structure_is_from": "the Materials Project"}], "energy_above_that_mixture_meV_per_atom": 46}, "notes_on_the_results": {"notes": ["No lower state came from starting with parallel spins."]}, "run_times": {"relaxation_and_ground_state": ["The learned potential PET-MAD, first guess at the structure, which DFT may not use (6 atoms): 15 s on 4 vCPUs (AMD EPYC).", "r²SCAN single point, 5 runs (6 atoms): from 8 s (441 k-points, light settings) to 20 s (1,200 k-points) on 4 vCPUs (AMD EPYC), summing to 61 s.", "r²SCAN relaxation (6 atoms, 441 k-points, 6 steps): 15 s on 4 vCPUs (AMD EPYC).", "r²SCAN relaxation (6 atoms, 1,200 k-points, 4 steps): 11 s on 16 vCPUs (AMD EPYC).", "r²SCAN single point with band energies (6 atoms, 640 k-points, bands at 209 k-points): 27 s on 4 vCPUs (AMD EPYC).", "r²SCAN single point with density of states (6 atoms, 252 k-points, 2,016-point k-mesh for the density of states): 18 s on 4 vCPUs (AMD EPYC).", "r²SCAN+SOC single point with density of states (6 atoms, 252 k-points, 2,016-point k-mesh for the density of states): 17 s on 16 vCPUs (AMD EPYC).", "Together these used 17 vCPU-minutes."]}}